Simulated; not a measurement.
{"formula": "Cu6Hg3As4S12", "space_group": "R3", "property": "self-trapping of a carrier as a small polaron", "of": {"carrier": "hole"}, "method": {"name": "r²SCAN supercell at one k-point, searched from several distortions in PBEsol, with the carrier's self-interaction avoided by taking its energy from an orbital of the distorted, neutral cell and its forces from a run with a twentieth of it", "program": "VASP 6.6.1, with our DFT code for the permittivities", "known_error": "In 34 cases in oxides and halides, of which only three were free holes, it agreed with measurement on whether a carrier traps itself."}, "notes": ["Only a few of the crystal's bonds and sites were distorted, so a trap elsewhere isn't ruled out.", "The values leave out spin–orbit coupling.", "The remaining notes are on the crystal's structure and ground state.", "r²SCAN puts Cu's and Ag's filled d levels too high, so such a compound's gap is typically 0.6 to 1.1 eV too narrow, and can close."], "structure": {"cell": {"a": 13.78, "c": 9.332}, "sites": [["Cu", "9b", 0.0347, 0.5964, 0], ["Cu", "9b", 0.0515, 0.1551, 0.6728], ["Hg", "9b", 0.109, 0.3638, 0.9971], ["As", "3a", 0, 0, 0.3093], ["As", "9b", 0.1698, 0.1164, 0.9906], ["S", "9b", 0.0386, 0.6099, 0.754], ["S", "9b", 0.0588, 0.1665, 0.4266], ["S", "9b", 0.11, 0.3448, 0.7197], ["S", "9b", 0.1933, 0.1295, 0.7486]], "relaxed_in": "r²SCAN", "starting_structure": "a measured one from the Crystallography Open Database"}, "values": {"trapping_energy_eV": 0.0}, "ground_state": {"method": "r²SCAN", "program": "our DFT code", "energy_above_hull_meV_per_atom": 29, "magnetic_order": "none"}, "notes_on_the_results": {"notes": ["The supercell has 50 atoms, and its images lie 10.1 Å apart. In that cell, at one mean-value k-point, away from Γ, VASP relaxed nine starting distortions with PBEsol, in which none bound the hole, and then the likeliest of them with r²SCAN. In r²SCAN, at that k-point, the undistorted cell's highest filled orbital is 59% on Cu and 33% on S, counting only what lies within spheres about the atoms.", "No self-trapped hole was found. From the likeliest starting structure it spread too far to count as localised in both functionals, even when the forces that it exerts on the atoms were artificially increased. So the trapping energy is given as 0. A large polaron, wider than the cell, isn't ruled out.", "A starting distortion around a single atom was calculated for Cu, S and As, and for no other element. A lower state may have been missed, since the starting structures covered two of the four sites of S."]}, "run_times": {"this_property": ["Our DFT code, r²SCAN DFPT permittivity and Born charges with their ground state (25 atoms, 3×3×3 k-mesh): 11 min on 16 vCPUs (AMD EPYC).", "Our DFT code, r²SCAN DFPT Γ-point phonons with their ground state (25 atoms, 3×3×3 k-mesh): 2.9 min on 16 vCPUs (AMD EPYC)."]}}